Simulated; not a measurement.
{"formula": "Pd8Ga2Si", "space_group": "C2/m", "property": "electric field gradients and quadrupole couplings", "method": {"name": "r²SCAN", "program": "our DFT code", "known_error": "In our tests on 74 crystals, 83 quadrupole couplings of various elements lay typically 10% from the measured ones, and within 25% four times in five, though small ones can be far off."}, "notes": ["The gradients are for atoms at rest. Vzz is the tensor's principal value of largest size. A coupling is the size of eQVzz/h, for the isotope's tabulated quadrupole moment Q (Stone, IAEA, INDC(NDS)-0833, 2021). A site's number counts its element's sites in the structure's order."], "caution": "Some of these results are doubtful; see the notes after them.", "structure": {"cell": {"a": 15.399, "b": 4.046, "c": 5.474, "beta": 105.88}, "sites": [["Pd", "4i", 0.0986, 0, 0.433], ["Pd", "4i", 0.151, 0, 0.9694], ["Pd", "4i", 0.2854, 0, 0.6933], ["Pd", "4i", 0.4773, 0, 0.2337], ["Ga", "4i", 0.3182, 0, 0.2755], ["Si", "2a", 0, 0, 0]], "relaxed_in": "r²SCAN", "starting_structure": "a calculated one from the Alexandria database"}, "values": {"sites": {"Pd1": {"Vzz_1e21_V_per_m2": -2.85, "asymmetry": 0.22, "isotope": "105Pd", "quadrupole_coupling_size_MHz": 45.4, "highest_NQR_line_MHz": 13.5}, "Pd2": {"Vzz_1e21_V_per_m2": 3.05, "asymmetry": 0.92, "isotope": "105Pd", "quadrupole_coupling_size_MHz": 48.6, "highest_NQR_line_MHz": 13.0}, "Pd3": {"Vzz_1e21_V_per_m2": 1.91, "asymmetry": 0.36, "isotope": "105Pd", "quadrupole_coupling_size_MHz": 30.5, "highest_NQR_line_MHz": 8.93}, "Pd4": {"Vzz_1e21_V_per_m2": -2.36, "asymmetry": 0.81, "isotope": "105Pd", "quadrupole_coupling_size_MHz": 37.6, "highest_NQR_line_MHz": 10.3}, "Ga": {"Vzz_1e21_V_per_m2": 4.38, "asymmetry": 0.04, "Vzz_axis": "at 57° to its shortest bond (to Pd)", "isotope": "69Ga", "quadrupole_coupling_size_MHz": 18.1, "highest_NQR_line_MHz": 9.05}, "Si": {"Vzz_1e21_V_per_m2": -1.22, "asymmetry": 0.63}}}, "ground_state": {"method": "r²SCAN", "program": "our DFT code", "energy_above_hull_meV_per_atom": 36, "magnetic_order": "none"}, "notes_on_the_results": {"notes": ["By Löwdin's projections, Ga's p orbital along the axis of Vzz holds 0.69 electrons, and the two across it 0.75 each on average. These counts move charge from anions to cations, so they compare only between sites with like neighbours, and to about 0.03 electron. In our tests an imbalance of under 0.2 electron followed the gradient poorly.", "The gradient at Pd1, Pd2, Pd3 and Pd4 is what is left of large parts that cancel. In our repeats of gradients over 0.3 × 10²¹ V/m² that passed our other checks, our DFT code's and VASP's sizes differed by over a quarter at 3 of 36 sites of Pd and 12 of 55 of Pt.", "At Pd1, Pd2, Pd3, Pd4 and Si, a coarser mesh of k-points may change the gradient by up to a quarter, or by 0.04 × 10²¹ V/m² where it is small.", "Where the asymmetry is near 1, Vzz's sign and axis say little."]}, "run_times": {"this_property": ["Our DFT code, r²SCAN single point with electric field gradients, 2 runs (11 atoms): 17 s (576 k-points) and 51 s (1,296 k-points) on 16 vCPUs (Intel Xeon).", "Our DFT code, r²SCAN single point (11 atoms, 576 k-points): 14 s on 16 vCPUs (AMD EPYC).", "Together these used 22 vCPU-minutes."]}}